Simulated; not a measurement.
{"title": "Electromigration: the electrons' wind on dissolved Co as it jumps into a vacancy of Au", "method": "Plane-wave PAW DFT, at 570 eV with a Fermi–Dirac smearing of 0.1 eV and no spin–orbit coupling, in a cell of 64 sites at the cold lattice. r²SCAN relaxed this named jump's ends, from shaken starts, and its path, by a nudged elastic band of five images, and searched its start and top for lower electronic states. Other routes through the crystal weren't searched here. On a spline through that band, and with no further relaxation, 19 images (half of them by symmetry) gave self-consistent Hamiltonians on 4×4×4 k-points, which the program projected on s, p and d orbitals on 2×2×2. The highest energy is that of a parabola through the top three. The wind is from our own script, and not from that program. It sets each Hamiltonian into the infinite crystal, solves for the scattered waves at the Fermi level (broadened by 0.06 eV) to all orders, fills them as a current would with one relaxation time for all, in both spins, and sums their work on the atom and its yielding neighbours. Between images it interpolates the Hamiltonians by a cubic, and takes more points of that wherever the force peaks. PBEsol and RPBE take the same path, scaled to each one's own volume of the crystal, and start from the same spin state. In r²SCAN, PBEsol and RPBE we ran the images again and followed the atom's d shell. A search for lower states, which alone had fewer k-points, gave a further start at the first image and the middle one. Wherever an orbital's filling changed by over 0.2 between two images, or the shell's moment by over 0.5 μB, each one's state started a run at the other, and images were added between them unless both states lasted. The lowest state found is taken at each place, to within 2 meV. Each state has its own cubic, and a switch runs along a straight line between two Hamiltonians. This is a jump in the bulk, whereas atoms in a thin line mostly move along its boundaries and faces.", "our tests": "From cells of 64 sites to ones of 108 or 125, r²SCAN's K changed by 1 to 11% for the own atoms of Al, Cu and Mo, by 9 µΩ·cm (over half of a value near zero) for Rh's, and by 40% for Ni in NiAl. From about 100 sites to twice as many, it changed by 7% for that jump and by 4% for one of Al in CuAl2. Twice as many images changed it by 2% or less for Mn in Cu and Nb in Al3Nb, by 3 and 12 µΩ·cm (17% and nearly all, of values near zero) for Ir in IrAl and Rh in RhSi, and by 6 to 48% for Co in Cu, Rh, Ir, W and Co2Si, whose electronic state seems to switch on the way. A band of 11 images changed it by at most 5% in five crooked jumps, and twice the broadening raised Mo's by 11%. On unrelaxed jumps in PBEsol, a rough second route through the program's own linear response gave the force at the top within about 15% in Cu and Al and 35% in Mo. The single relaxation time is untested, and matters most where electrons and holes nearly cancel.", "lab check": "This method missed its lab check. Against 14 firmly measured effective charges times resistivities, nearly all in noble or simple metals, the main method had the wrong sign in 1 (sodium, whose cold cell distorted), and erred by a factor of 1.7 on average, with a wrong sign counted as tenfold. Against 14 less certain ones it had the wrong sign in 4, and the factor was 3.3. In transition metals its sign was wrong in 3 of 4. Most measurements include the direct force, and laboratories differ severalfold. We found none for Ru, Mo, Rh, Ir, W or a compound.", "host": {"formula": "Au", "structure": "fcc", "space group": "Fm-3m (225)", "a, b and c in r²SCAN, Å": [4.124, 4.124, 4.124]}, "jump": {"sites": "from the Au site to another", "length, Å": 2.92, "in units of a, b and c": [0.0, 0.5, 0.5]}, "result": {"about": "K is the current's work over the whole jump, divided by the jump's length, the charge e and the current density. It's negative where the atom is pushed along the electrons' flow, towards the anode, and K over the metal's resistivity is the wind's part of this jump's effective charge Z*. The field's direct force isn't in it. An element's measured Z* combines all the jumps that carry it through the crystal, and a solute's also has the flow of vacancies around it.", "the wind's coefficient K, in µΩ·cm, for a current along the jump": {"r²SCAN": -34, "PBEsol": -205, "RPBE": -51}, "K with the Fermi level 0.05 eV lower and higher, in r²SCAN": [-37, -32], "direction": "As calculated, with the current along the jump, the wind pushes it along the electrons' flow in each method, and their range is 177% of their mean. This record's doubts may reach the sign too.", "the size of its mean force at 10 MA/cm², in r²SCAN, eV/µm": 0.034, "the highest energy over the start, with no current, eV": {"r²SCAN": 0.5, "PBEsol": 0.74, "RPBE": 0.52}, "rates": {"about": "The common logarithm of (kT/h) exp(−E/kT), per second, for this jump once the vacancy is there, with the highest energy as E. The prefactor is assumed, so it may be a power of ten or two off. In our tests, larger cells changed such barriers by up to 7%, or by up to about 2.5 powers of ten at 105 °C.", "105 °C": {"r²SCAN": 6.2, "PBEsol": 3.0, "RPBE": 6.0}, "400 °C": {"r²SCAN": 9.4, "PBEsol": 7.6, "RPBE": 9.3}}}, "along the path, in r²SCAN": {"the atom's progress along the jump at each image, Å": [-0.01, 0.13, 0.27, 0.42, 0.59, 0.76, 0.94, 1.12, 1.29, 1.46, 1.64, 1.81, 1.99, 2.17, 2.35, 2.51, 2.65, 2.78, 2.9], "energy at each image, eV": [0.0, 0.02, 0.07, 0.16, 0.25, 0.35, 0.43, 0.47, 0.49, 0.5, 0.49, 0.47, 0.43, 0.35, 0.25, 0.16, 0.07, 0.02, 0.0], "K in each stretch between images, µΩ·cm": [-20, -25, -33, -43, -55, 77, -68, -70, -68, -68, -69, -67, 76, -55, -44, -35, -28, -24], "its nearest atoms in r²SCAN, Å": {"at the start": ["1 Au at 2.80", "3 Au at 2.81", "6 Au at 2.86", "1 Au at 2.87"], "at the top": ["2 Au at 2.58", "2 Au at 2.59", "2 Au at 3.06", "2 Au at 3.07"]}, "its moment at each image, μB": [2.1, 2.1, 2.1, 2.1, 2.1, 2.1, 2.1, 2.1, 2.1, 2.1, 2.1, 2.1, 2.1, 2.1, 2.1, 2.1, 2.1, 2.1, 2.1], "the whole defect's resistivity, µΩ·cm per at.%": {"by our script, with Ziman's formula, along the jump": {"at the start": 2.44, "at the middle image": 3.1}, "at the start, as a mean over directions": {"by that formula": 2.83, "by the program's own solver, in r²SCAN": 2.54}}}, "the states of the atom's d shell": {"our tests": "Our tests above were made without following the states. With that, about 30% more images changed r²SCAN's K by at most 2 µΩ·cm (4%) for Co in Cu, Rh, Ir and W. A state that no start or search reaches would still be missed.", "r²SCAN": {"self-consistent runs": 14, "switches in the path's first half": [{"the atom's progress, Å": 0.87, "made": "where the two states' energies cross or tie", "largest change in one orbital's filling (or 0.4 of that in the moment, if more)": 0.86, "its share of K, with its mirror image's, µΩ·cm": 17}]}, "PBEsol": {"self-consistent runs": 14, "switches in the path's first half": [{"the atom's progress, Å": 0.97, "made": "where the two states' energies cross or tie", "largest change in one orbital's filling (or 0.4 of that in the moment, if more)": 0.5, "its share of K, with its mirror image's, µΩ·cm": 5}]}, "RPBE": {"self-consistent runs": 14, "switches in the path's first half": [{"the atom's progress, Å": 0.96, "made": "where the two states' energies cross or tie", "largest change in one orbital's filling (or 0.4 of that in the moment, if more)": 0.77, "its share of K, with its mirror image's, µΩ·cm": 27}]}}, "doubts": ["Some of these results are doubtful; see the notes after them."], "series": ["The electrons' wind on dissolved Co in conductors for wiring", "The electrons' wind on atoms that jump 2.92 Å into a vacancy of Au"], "structures, in r²SCAN": {"crystal": {"primitive vectors, Å": [[0.0, 2.0622, 2.0622], [2.0622, 0.0, 2.0622], [2.0622, 2.0622, 0.0]], "atoms, Å": ["Au 0 0 0"], "supercell, in primitive vectors": [[4, 0, 0], [0, 4, 0], [0, 0, 4]]}, "the jump's two sites, Å": [[0.0, 0.0, 0.0], [0.0, 2.0622, 2.0622]], "the atom and its nearest at the start, from its first site": ["Co 0 -0.006 -0.011", "Au 1.936 2.021 0.059", "Au -1.939 2.023 0.056", "Au -1.939 0.057 2.021", "Au 1.94 0.055 2.022", "Au 0 -2.029 -2.028", "Au 2.029 0.008 -2.021", "Au -2.031 0.008 -2.024", "Au 2.03 -2.022 0.006", "Au -2.031 -2.024 0.006", "Au -0.001 2.028 -2.024", "Au -0.001 -2.021 2.027", "Au -4.103 0.008 0.007", "Au 4.102 0.01 0.01", "Au 0 4.096 0.044", "Au 0.001 0.045 4.095", "Au 0.001 0 -4.13", "Au -0.002 -4.131 0"], "the atom and its nearest at the top, from its first site": ["Co 0 1.031 1.031", "Au 2.146 2.046 0.013", "Au -2.146 0.016 2.05", "Au 2.145 0.011 2.052", "Au -2.145 2.051 0.011", "Au 0.002 3.954 0.122", "Au -0.002 -1.892 1.94", "Au -0.003 0.121 3.96", "Au 0.003 1.942 -1.898", "Au 2.057 4.073 2.069", "Au -2.057 -2.011 -0.007", "Au -2.058 2.07 4.074", "Au -2.056 4.075 2.069", "Au 2.056 -2.013 -0.007", "Au 2.056 2.067 4.077", "Au 2.058 -0.007 -2.012", "Au -2.056 -0.005 -2.015", "Au 0 4.059 4.059", "Au 0 -1.997 -1.997"]}, "notes_on_the_results": {"doubts": ["In r²SCAN, PBEsol and RPBE the atom's d shell abruptly changes its filling, so K is rough. The straight line between two Hamiltonians is an assumption, and these runs can't say whether a real atom has such states. ", "In r²SCAN and RPBE two of its states lie within 0.01 eV at the start or the middle, which is too close to rank surely. The other would give another K, since each state feels its own force, and a switch has a share too.", "In r²SCAN and RPBE a start from free atoms ended in that other state. ", "The functionals differ widely here. A magnetic defect's scattering depends on how near each puts its spin-split levels to the Fermi level, so the first one's value is no surer than the others'."]}, "run_times": ["r²SCAN relaxation of the perfect crystal (1 atoms): 6 s on 8 vCPUs (AMD EPYC).", "r²SCAN relaxations and nudged elastic band in the DFT code (63 atoms): 10,601 s on 16 vCPUs (AMD EPYC).", "r²SCAN single points along a jump, with their models in local orbitals, in the DFT code (63 atoms): 4,144 s on 16 vCPUs (Intel Xeon).", "r²SCAN single points along a jump, with their models in local orbitals, in the DFT code (63 atoms): 757 s on one H100.", "PBEsol stresses of the perfect crystal, for its volume, in the DFT code (1 atoms): 8 s on 8 vCPUs (AMD EPYC).", "PBEsol single points along a jump, with their models in local orbitals, in the DFT code (63 atoms): 2,614 s on 16 vCPUs (AMD EPYC).", "PBEsol single points along a jump, with their models in local orbitals, in the DFT code (63 atoms): 474 s on one H100.", "RPBE stresses of the perfect crystal, for its volume, in the DFT code (1 atoms): 7 s on 8 vCPUs (AMD EPYC).", "RPBE single points along a jump, with their models in local orbitals, in the DFT code (63 atoms): 4,704 s on 16 vCPUs (AMD EPYC).", "RPBE single points along a jump, with their models in local orbitals, in the DFT code (63 atoms): 445 s on one H100.", "r²SCAN residual resistivity in the DFT code (63 atoms): 227 s on 16 vCPUs (AMD EPYC)."]}